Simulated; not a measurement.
{"formula": "Ti2Rh", "space_group": "Cmcm", "property": "Bader charges", "method": {"name": "r²SCAN, with Bader's analysis of the density", "program": "our DFT code", "known_error": "In our tests on over 100 crystals, our DFT code's and VASP's mean charges of an element differed by 0.01 e in the median, and by about 0.3 e at most, in perchlorates, where our DFT code's match a calculation with all the electrons."}, "notes": ["Sites are numbered by element in the order of the structure's list, and are given only where an element's atoms differ by 0.05 e or more.", "A Bader charge is not an oxidation state: in a salt it's usually smaller, and in an alloy it also counts how the atoms share the space.", "Our own script averages the atoms' charges, and gives any maximum of the density on a bond between two like atoms of a non-metal or metalloid to those atoms.", "Electrons between the atoms, as in an electride, count as an atom's unless the density has a maximum there."], "caution": "The crystal's structure or ground state is in some doubt; see the notes after the results.", "values": {"mean_charges_e": {"Ti": 0.9, "Rh": -1.79}, "charges_of_unlike_sites_e": {"Ti1": 1.06, "Ti2": 0.73}, "mean_basin_volumes_Å3": {"Ti": 11.9, "Rh": 21.9}}, "structure": {"cell": {"a": 3.139, "b": 13.386, "c": 4.354}, "sites": [["Ti", "4c", 0, 0.0823, 0.25], ["Ti", "4c", 0, 0.7572, 0.25], ["Rh", "4c", 0, 0.4199, 0.25]], "relaxed_in": "r²SCAN", "starting_structure": "a calculated one from the Open Quantum Materials Database"}, "ground_state": {"method": "r²SCAN", "program": "our DFT code", "energy_above_hull_meV_per_atom": 46, "magnetic_order": "ferromagnetic", "kind_of_order_is_decided_in_this_method": false}, "notes_on_the_results": {"notes": ["The remaining notes are on the crystal's structure and ground state.", "The crystal lies 46 meV per atom above another structure of this formula, one from the Materials Project in space group I4/mmm.", "The magnetic order is undecided, since the lowest states are too close to rank with confidence. DFT often gives a metal weak moments that the real one lacks, so this one's may not be real."]}, "run_times": {"this_property": ["Our DFT code, r²SCAN single point with Bader charges (6 atoms, 960 k-points, spin-polarised): 79 s on 4 vCPUs (Intel Xeon)."]}}